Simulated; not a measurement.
{"formula": "SmRu4B4", "space_group": "I4_1/acd", "property": "optical response and colour of a metal", "method": {"name": "r²SCAN", "program": "our DFT code", "known_error": "In our tests on 21 metals, its reflectance near 633 nm missed the measured one by 4 percentage points in the median, but by 19 to 28 in copper, TiN and AuAl₂, and in an earlier test by 38 in VN."}, "notes": ["The spectrum is that of independent particles, without local fields or spin–orbit coupling. The free electrons' damping isn't calculated, but taken as 0.1 eV. The transitions between bands are smeared by 0.1 eV, and their lifetimes, which would smooth peaks and dips, are left out.", "A reflectance is a flat surface's at normal incidence, and the colour is that of its mirror reflection in daylight. They and ε are means over polarisations. The film is free-standing and has that mean ε, and the sunlight is AM1.5G. The sphere is far smaller than the wavelength, and a value for a range is a mean over photon energy.", "The 4f electrons of Sm are held in the core, so every transition from or to them is missing.", "The lowest plasmon is taken as the first energy at which ε₁ rises through zero with an ε₂ under 2, or under 5 if that zero is sharp. The strongest peak of energy loss can lie far higher. Over 8 eV ε₁ often grazes zero, so the plasmon can be many eV wide, and another zero could have counted. Its energy hasn't been tested against measurement.", "The remaining notes are on the crystal's structure and ground state.", "A real form can lie above another if it is made at high pressure or temperature. DFT can also misrank two forms, as r²SCAN puts rutile above anatase, and hcp Co above bcc.", "Sm is calculated as trivalent, with its 4f electrons held in the core, so their moment and levels are left out. Its PAW file is pslibrary's, regenerated with an added f projector that was set by agreement with VASP."], "caution": "The crystal's structure or ground state is in some doubt; see the notes after the results.", "values": {"unscreened_plasma_energy_of_free_electrons_eV": 2.29, "least_unscreened_plasma_energy_over_polarisations_eV": 1.72, "polarisation_of_plasmon_and_onset": "across c", "lowest_plasmon_eV": 20.96, "interband_onset_eV": null, "reflectance_percent": {"450 nm": 53, "550 nm": 56, "633 nm": 57, "650 nm": 57}, "permittivity_at_633_nm": {"ε1": 5.6, "ε2": 29}, "interband_ε2": {"0.5 eV": 38, "0.75 eV": 23, "1 eV": 28, "1.25 eV": 35, "1.5 eV": 32, "2 eV": 28, "3 eV": 17, "5 eV": 8.6}, "colour_CIELAB": {"L*": 80, "a*": -1, "b*": 3, "C*": 3}, "sunlight_absorbed_by_an_opaque_piece_percent": 44, "daylight_through_a_10_nm_film_percent": 17, "width_of_hyperbolic_range_eV": 0.0, "absorption_of_a_small_sphere_in_water_um2_per_um3": {"400 to 700 nm": 12, "700 to 1350 nm": 3.4}, "mean_interband_ε2_from_800_to_2500_nm": 30}, "structure": {"origin_choice": 2, "cell": {"a": 7.485, "c": 15.034}, "sites": [["Sm", "8b", 0, 0.25, 0.125], ["Ru", "32g", 0.1154, 0.1038, 0.4366], ["B", "32g", 0.1429, 0.0834, 0.2935]], "relaxed_in": "r²SCAN", "starting_structure": "a calculated one from the Materials Project"}, "ground_state": {"method": "r²SCAN", "program": "our DFT code", "energy_above_hull_meV_per_atom": 16, "magnetic_order_without_4f_moments": "none"}, "notes_on_the_results": {"notes": ["The free electrons' plasma energy is 2.29 eV (2.5 across c and 1.7 along c). The plasmon is given for light polarised across c, where the crystal conducts best. That polarisation's ε₁ first rises through zero at 0.59 eV, but with an ε₂ of 24 that is too damped to count as a plasmon. The lowest zero that is sharp, or has little loss, is the plasmon at 20.96 eV.", "Up to 8 eV, the mean ε₂ of the transitions between bands has a local peak of 35 at 1.2 eV. For light polarised across c, the ε₂ of the transitions between bands is already over 1 at 0.3 eV, the lowest energy that is looked at, so no onset is given. A clear window, in which it stays under 1 just above the plasmon, is looked for only where the plasmon lies under 5 eV.", "At 633 nm, depending on the polarisation, it reflects 56% across c and 59% along c, a contrast of 3 points.", "The absorption of a small sphere of it in water has no strong, clear peak between 0.5 and 5 eV, but rises to 48 μm² per μm³ by 5 eV. The sphere's plasmon needs ε₁ near −3.5 and a small ε₂.", "From 2.22 eV to 3.19 eV, ε₁ is negative for one polarisation and positive for another, and that is the widest of several such stretches. But to count as hyperbolic it has to be larger in size than ε₂ in both, and no such range is 0.05 eV wide. Within that stretch it comes nearest at 2.76 eV, where ε is 2.5 + 19i across c and −3.4 + 18i along c.", "The remaining notes are on the crystal's structure and ground state.", "Another structure of this formula, one built by analogy with a form of SmOs₄B₄, in space group P4_2/n, lies 16 meV per atom below the crystal."]}, "run_times": {"this_property": ["Our DFT code, r²SCAN single point with independent-particle optics (36 atoms, 147 k-points, 412 bands, k·p interpolation between the k-points): 99 s on 16 vCPUs (AMD EPYC)."]}}